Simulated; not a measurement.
{"formula": "C22H30CdCl2N10O6S2", "space_group": "P-1", "property": "refractive index and optical absorption", "method": {"name": "r²SCAN+rVV10 by independent particles, moved to HSE06's gap, without excitons, local fields, phonons or spin–orbit coupling", "program": "dft", "known_error": "In our tests on three crystals of molecules or rare-gas atoms the refractive index was 6 to 9% too high, partly because their relaxed cells are denser than the measured ones."}, "notes": ["Local fields, which are strong in a molecule or a molecular ion, would lower the index most along its bonds, and can halve the birefringence, though they hardly changed a carbonate's.", "The onsets rest on HSE06's gap, which is too narrow in such crystals, and leave out excitons, which lower a real edge and so take back much of that error, or reverse it. In our two tests, that gap lay 0.3 and 0.4 eV above the measured edge of absorption.", "Coordinates of k are in the reciprocal axes of the conventional cell."], "caution": "The crystal's structure or ground state is in some doubt; see the notes after the results.", "structure": {"cell": {"a": 8.735, "b": 9.524, "c": 10.398, "alpha": 98.71, "beta": 112.37, "gamma": 104.67}, "sites": [["Cd", "1a", 0, 0, 0], ["C", "2i", 0.0531, 0.5873, 0.6839], ["C", "2i", 0.0582, 0.4508, 0.7148], ["C", "2i", 0.2196, 0.0435, 0.324], ["C", "2i", 0.2036, 0.7023, 0.708], ["C", "2i", 0.2175, 0.4268, 0.7661], ["C", "2i", 0.2415, 0.7346, 0.0657], ["C", "2i", 0.2886, 0.0305, 0.5682], ["C", "2i", 0.363, 0.6784, 0.7614], ["C", "2i", 0.3712, 0.5397, 0.7879], ["C", "2i", 0.4591, 0.4805, 0.1641], ["C", "2i", 0.4917, 0.2211, 0.5182], ["O", "2i", 0.1222, 0.2846, 0.4325], ["O", "2i", 0.2404, 0.4721, 0.3665], ["O", "2i", 0.24, 0.1003, 0.2289], ["N", "2i", 0.1146, 0.388, 0.3753], ["N", "2i", 0.2778, 0.612, 0.1008], ["N", "2i", 0.3358, 0.0877, 0.4621], ["N", "2i", 0.3704, 0.8503, 0.0755], ["N", "2i", 0.4412, 0.6053, 0.1396], ["H", "2i", 0.0618, 0.6343, 0.3023], ["H", "2i", 0.0999, 0.9494, 0.298], ["H", "2i", 0.1647, 0.9358, 0.5136], ["H", "2i", 0.1755, 0.52, 0.0866], ["H", "2i", 0.194, 0.809, 0.6897], ["H", "2i", 0.2247, 0.3212, 0.7906], ["H", "2i", 0.2734, 0.1192, 0.6375], ["H", "2i", 0.3387, 0.9346, 0.0331], ["H", "2i", 0.3485, 0.3867, 0.1534], ["H", "2i", 0.3921, -0.0065, 0.6365], ["H", "2i", 0.3995, 0.7973, 0.3981], ["H", "2i", 0.4665, 0.3185, 0.5646], ["H", "2i", 0.4897, 0.8402, 0.0935], ["H", "2i", 0.484, 0.7668, 0.7847], ["H", "2i", 0.5251, 0.2437, 0.4313], ["S", "2i", 0.03, 0.7299, 0.0163], ["Cl", "2i", 0.2285, 0.0751, 0.8961]], "relaxed_in": "r²SCAN+rVV10", "starting_structure": "a measured one from the Crystallography Open Database"}, "values": {"refractive_index_at_long_wavelengths": 1.87, "electronic_permittivity": 3.56, "refractive_index_at_589_nm": 2.02, "refractive_index_at_589_nm_by_polarisation": {"at 29° from c": 1.62, "at 46° from b": 1.9, "at 35° from a": 2.55}, "birefringence_at_long_wavelengths": 0.596, "birefringence_at_589_nm": 0.931, "abbe_number": 4.6, "onset_of_direct_absorption_at_1_per_μm_eV": 2.79, "onset_above_band_gap_eV": 0.08, "onset_of_direct_absorption_at_10_per_μm_eV": 2.85, "direct_absorption_at_589_nm_per_μm": 0, "efficiency_of_an_ideal_solar_cell_0.5_μm_thick_by_direct_absorption_percent": 7.0}, "ground_state": {"method": "r²SCAN+rVV10", "program": "dft", "energy_above_hull_meV_per_atom": 299, "magnetic_order": "none"}, "notes_on_the_results": {"notes": ["Every transition is moved up by 0.74 eV, which makes the least direct gap 2.79 eV, as in HSE06. The band gap in HSE06 is 2.71 eV, and without phonons nothing is absorbed between the two.", "The transition across r²SCAN+rVV10's least direct gap, at a point near k = (−0.21, 0.31, 0.45), is weak: its Kane energy 2|p|²/m is 0.42 eV, as a mean over polarisations. The first transition at that point whose mean Kane energy is 1 eV or more lies 1.44 eV higher. But absorption is strong just above that gap, so the transition across the least direct gap doesn't describe the edge.", "Some polarisation reaches 1 per μm at 2.79 eV, and at 3.48 eV all of them do, a spread of 0.69 eV. The first polarisation lies at 31° from a and the last at 19° from c, 79° apart.", "Up to 10 eV, the mean ε₂, smoothed by 0.1 eV, has 6 peaks, of which the lowest in energy and the most prominent are 6.5 at 3.0 eV, 2.1 at 4.3 eV, 2.1 at 5.3 eV and 2.9 at 6.3 eV.", "The mean indices, the absorption, its onsets and the efficiency are from n and k averaged over the three principal polarisations, whose permittivities are the eigenvalues of the complex tensor. The electronic permittivity is the mean of those eigenvalues in the static limit, and so needn't be the mean index squared.", "Sunlight (AM1.5G) offers 3.9 mA/cm² above the band gap of 2.71 eV, of which a film 500 nm thick on a mirror, with no reflection at its front, absorbs 3.1 by direct transitions. With only the radiative loss of a perfect absorber with that gap, a film's efficiency would be 7.0%.", "The remaining notes are on the crystal's structure and ground state.", "Its volume ends 6% smaller than in the measured structure from which it began. The calculation leaves out thermal and zero-point expansion.", "In our tests on crystals of molecules, so narrow a gap in r²SCAN+rVV10 was typically 25 to 40% narrower than HSE06's, which may itself be too narrow."]}, "run_times": {"this_property": ["HSE06 single point with band energies (73 atoms, 12 k-points, bands at 8 k-points): 70 s on 32 vCPUs (Intel Xeon).", "r²SCAN+rVV10 single point with independent-particle optics (73 atoms, 36 k-points, 303 bands, k·p interpolation between the k-points): 2.6 min on 16 vCPUs (Intel Xeon).", "r²SCAN+rVV10 single point with independent-particle optics (73 atoms, 36 k-points, 1 k-point for the optics, 95 empty bands): 1.7 min on 16 vCPUs (Intel Xeon).", "Together these used 1.8 vCPU-hours."]}}